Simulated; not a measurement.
{"formula": "In3AlAs4", "space_group": "P-43m", "property": "a dopant's or impurity's charge states, levels and formation energy", "of": {"defect": "interstitial K"}, "series": ["Guests between the atoms in In3AlAs4 (P-43m)", "K between the atoms in different crystals"], "results": {"r²SCAN+rVV10": {"method": {"name": "r²SCAN+rVV10 supercell at one k-point, searched from several starting structures in PBEsol, corrected for its size, and set against HSE06's band edges, with the energies of the states that are stable or nearly so from a larger supercell of 96 atoms at four k-points", "program": "VASP 6.6.1 for the supercells and the alignment of the band edges, and our DFT code for the host's permittivities, gap in HSE06 and competing phases, with our own scripts for the search, the relaxations and the size correction", "known_error": "As it's run here, against 10 measured levels of interstitials (all in Si or Ge), this method was 0.08 eV off on average, or 7% of the gap (18% at worst), where guessing mid-gap is 27% off. Any that it didn't find in the gap (2) count as at its edge. That passed our mark. The tests of the method as it's run here weren't blind: the calculation, and our rules for which values count, were refined after results on those cases had been seen, though nothing was fitted to them. Formation energies were checked only for 8 interstitial 3d metals in Si, and were 0.43 eV (16%) from measured ones on average, and mostly too low.", "formation_energies": "They are VASP's, all lowered by 0.01 eV, which is our DFT code's difference from it on single points at a charge of +1, each with its own elements. That is because VASP's PAW files here are lighter."}, "values": {"host_band_gap_in_HSE06_eV": 1.04, "stable_charges": [1, 0], "transition_levels": [{"charges": "+1/0", "rests_on": "a hydrogen-like model with r²SCAN's band mass", "above_valence_band_eV": 1.03, "below_conduction_band_eV": 0.0, "kind": "shallow donor"}], "formation_energy_with_fermi_level_at_valence_band_top_eV": {"+1": 1.38, "0": 2.41}, "formation_energy_with_fermi_level_in_mid_gap_eV": 1.9, "growth_for_these_energies": {"favours_the_defect": "most", "chemical_potentials_from_elements_at_0_K_eV": {"K": -0.99}, "in_equilibrium_with": ["the phases into which the crystal would decompose, in its place", "solid InAs from the Materials Project", "solid KInAs from Alexandria"]}}, "bader_charges": {"method": "Bader's partition of r²SCAN+rVV10's density in our DFT code, on VASP's structures and spins, in units of e. They are usually much smaller than formal charges.", "by_the_cell's_charge": {"+1": {"guest": 0.62, "nearest_neighbours": [{"element": "In", "count": 6, "mean_charge": 0.79, "in_the_perfect_crystal": 0.84}, {"element": "As", "count": 4, "mean_charge": -1.17, "in_the_perfect_crystal": -1.15}]}}}, "second_code": {"method": "Our DFT code repeated the stable states in r²SCAN+rVV10 as single points on VASP's structures and spins, with its own PAW files and its own energies of the elements. It then searched each for a lower electronic state, with the spin free and the atoms held. The structures, the band edges, any change in a larger supercell and any hydrogen-like estimate are taken from the first calculation, so those aren't checked.", "formation_energy_from_the_elements_in_mid_gap": {"VASP_eV": 0.92, "dft_eV": 0.91, "difference_as_percent": -1.0}, "search_by_charge": {"+1": "It found no state more than 0.05 eV lower."}}}, "HSE06": {"method": {"name": "HSE06 supercell at one k-point, with the atoms relaxed from where r²SCAN+rVV10 left them after a search in PBEsol, and corrected for its size, with r²SCAN+rVV10's changes of energy in a larger supercell of 96 atoms at four k-points", "program": "Our DFT code, after the semilocal runs in VASP 6.6.1, with our own scripts for the search, the relaxations and the size correction", "known_error": "As it's run here, against 9 measured levels of interstitials (all in Si or Ge), this method was 0.13 eV off on average, or 12% of the gap (28% at worst), where guessing mid-gap is 26% off. Any that it didn't find in the gap (2) count as at its edge. That missed our pass mark, since it lacked over a fifth of the levels. It gave no value for 1 more. The tests of the method as it's run here weren't blind: the calculation, and our rules for which values count, were refined after results on those cases had been seen, though nothing was fitted to them."}, "values": {"host_band_gap_eV": 1.04, "stable_charges": [1, 0], "transition_levels": [{"charges": "+1/0", "rests_on": "a hydrogen-like model with r²SCAN's band mass", "above_valence_band_eV": 1.04, "below_conduction_band_eV": 0.0, "kind": "shallow donor"}]}}, "DD-RSH-CAM": {"method": {"name": "DD-RSH-CAM supercell at one k-point, with the atoms relaxed from where r²SCAN+rVV10 left them after a search in PBEsol, and corrected for its size, with r²SCAN+rVV10's changes of energy in a larger supercell of 96 atoms at four k-points", "program": "Our DFT code, after the semilocal runs in VASP 6.6.1, with our own scripts for the search, the relaxations and the size correction", "known_error": "As it's run here, against 9 measured levels of interstitials (all in Si or Ge), this method was 0.23 eV off on average, or 20% of the gap (54% at worst), and mostly too high, where guessing mid-gap is 26% off. Any that it didn't find in the gap (2) count as at its edge. That missed our pass mark, since it lacked over a fifth of the levels. It gave no value for 1 more. The tests of the method as it's run here weren't blind: the calculation, and our rules for which values count, were refined after results on those cases had been seen, though nothing was fitted to them."}, "values": {"host_band_gap_eV": 1.15, "stable_charges": [1, 0], "transition_levels": [{"charges": "+1/0", "rests_on": "a hydrogen-like model with r²SCAN's band mass", "above_valence_band_eV": 1.15, "below_conduction_band_eV": 0.0, "kind": "shallow donor"}]}}}, "agreement": "The functionals r²SCAN+rVV10, HSE06 and DD-RSH-CAM agree that this defect can turn positive (a donor level), and that it is stable at a charge of +1 and 0. A level counts here however deep it is, and needn't dope the crystal. The one level that can be compared is (+1/0): r²SCAN+rVV10, HSE06 and DD-RSH-CAM make it shallow by the same hydrogen-like model, and differ by 1% of the gap. These results aren't independent: the hybrids start from r²SCAN+rVV10's structures and spins, or from each other's, and try no other charge, and r²SCAN+rVV10 takes HSE06's band edges.", "formation_energy_from_the_elements_in_mid_gap": {"about": "The guest comes from its element at 0 K, and any atom that it replaces returns to its own, so no compound limits their chemical potentials. The Fermi level is in the middle of HSE06's gap, and each method has its own lowest charge there. The elements have r²SCAN's structures and magnetic orders in each method, but for weak moments and moves worth under 0.05 eV, and any change that r²SCAN found in a larger supercell is added in each. Unless it's noted otherwise, the r²SCAN and rev-vdW-DF2 values are VASP's, shifted by our DFT code's difference from it on single points in r²SCAN. The HSE06 value comes from the same code and supercells as its levels, with no dispersion forces. The rev-vdW-DF2 value comes from single points in VASP on r²SCAN's structures and spins, at each charge within 0.5 eV of the lowest in r²SCAN. HSE06's and rev-vdW-DF2's formation energies haven't been checked against measurements.", "r²SCAN+rVV10": {"program": "VASP, shifted towards our DFT code", "charge": 1, "energy_eV": 0.91}, "HSE06": {"program": "our DFT code", "charge": 1, "energy_eV": 1.29, "by_charge_with_fermi_level_at_valence_band_top_eV": {"+1": 0.77}}, "rev-vdW-DF2": {"program": "VASP, shifted towards our DFT code", "charge": 1, "energy_eV": 0.95}, "agreement": {"on_the_sign": "they agree", "spread_eV": 0.38, "spread_as_percent_of_the_mean_size": 36}}, "explaining_quantities": {"about": "These are for the first supercell, and the charges that came out stable, except those whose energy is only an estimate. Each functional relaxes from the last one's structure, and stops once it's predicted to gain under 8 meV more (16 in r²SCAN, after its first step), so distances may be a few hundredths of an Å off its own minimum, or still the last one's. One k-point can split bonds that should be equal, by as much as 6% for a soft centre in a narrow gap, and so a splitting of that size doesn't show a real distortion. A guest's move off its site may be false too. Orbitals are Kohn–Sham ones at the supercell's one k-point, which misses the band edges, and count from that functional's own valence-band top with no correction for the cell's charge, so they aren't transition levels. The nearest atoms needn't all be bonded.", "host_band_edges_on_r²SCAN+rVV10's_structure_with_the_mean_potentials_aligned": {"r²SCAN+rVV10": {"valence_band_top_eV": 0.0, "conduction_band_bottom_eV": 0.74}, "HSE06": {"valence_band_top_eV": -0.17, "conduction_band_bottom_eV": 0.87}}, "host_static_permittivity_in_r²SCAN_principal_values": [13.6, 13.6, 13.6], "r²SCAN+rVV10": {"moments_and_shares": "within VASP's atomic spheres", "by_charge": {"+1": {"no_atom_moved_in_this_functional": true, "nearest_atoms_Å": {"As": [2.81, 2.81, 2.81, 2.81], "In": [3.12, 3.12, 3.12, 3.13, 3.13, 3.13]}, "largest_move_of_a_host_atom_Å": 0.15, "the_cell's_moment_μB": 0, "highest_filled_orbital": {"eV": -0.53, "percent_on_the_guest": 1}, "lowest_empty_orbital": {"eV": 1.94, "percent_on_the_guest": 4}}}}, "HSE06": {"moments_and_shares": "Hirshfeld's and Voronoi's, in our DFT code", "by_charge": {"+1": {"no_atom_moved_in_this_functional": true, "nearest_atoms_Å": {"As": [2.81, 2.81, 2.81, 2.81], "In": [3.12, 3.12, 3.12, 3.13, 3.13, 3.13]}, "largest_move_of_a_host_atom_Å": 0.15, "the_cell's_moment_μB": 0, "highest_filled_orbital": {"eV": -0.58, "percent_on_the_guest": 1}, "lowest_empty_orbital": {"eV": 2.29, "percent_on_the_guest": 3}}}}, "DD-RSH-CAM": {"moments_and_shares": "Hirshfeld's and Voronoi's, in our DFT code", "by_charge": {"+1": {"no_atom_moved_in_this_functional": true, "nearest_atoms_Å": {"As": [2.81, 2.81, 2.81, 2.81], "In": [3.12, 3.12, 3.12, 3.13, 3.13, 3.13]}, "largest_move_of_a_host_atom_Å": 0.15, "the_cell's_moment_μB": 0, "highest_filled_orbital": {"eV": -0.57, "percent_on_the_guest": 1}, "lowest_empty_orbital": {"eV": 2.32, "percent_on_the_guest": 3}}}}}, "structure": {"host": {"relaxed_in": "r²SCAN+rVV10", "relaxed_by": "our DFT code", "cell": {"a": 5.973}, "sites": [["In", "3c", 0, 0.5, 0.5], ["Al", "1a", 0, 0, 0], ["As", "4e", 0.2392, 0.2392, 0.2392]], "starting_structure": "an ordered model of a disordered alloy, made by putting other elements into a structure from the Materials Project or the Crystallography Open Database and relaxing it with the learned potential PET-OMat"}, "defect_in_r²SCAN+rVV10": {"supercell_vectors_Å": [[-5.973, -5.973, 5.973], [-5.973, 5.973, 5.973], [-5.973, 0.0, -11.945]], "the_16_nearest_atoms_from_the_guest_by_charge_Å": {"+1": [["As", 1.62, 1.63, -1.61], ["As", -1.63, -1.62, -1.61], ["As", 1.61, -1.62, 1.64], ["As", -1.62, 1.63, 1.62], ["In", -0.02, 0.02, -3.12], ["In", -0.01, -3.12, 0.01], ["In", 3.12, 0.02, 0.03], ["In", -3.13, 0.01, -0.01], ["In", 0.0, 3.13, 0.0], ["In", 0.01, 0.02, 3.13], ["As", 1.55, -1.57, -4.43], ["As", 4.44, -1.57, -1.53], ["As", 1.56, -4.46, -1.56], ["As", -1.56, -1.56, 4.46], ["As", -1.57, -4.45, 1.59], ["As", -4.46, -1.57, 1.56]]}}}, "notes": {"on all the methods": ["Charges from +1 to −1 were calculated, in a supercell of 48 atoms whose images lie 10.3 Å apart. There, at one mean-value k-point, away from Γ, VASP relaxed 40 defect structures with PBEsol, and then, with r²SCAN+rVV10, the best at each charge that the defect held. A relaxation stops, often at its first step in the second functional, once it is predicted to gain under 4 meV more in the first or 8 meV in the second (16 after its first step), and that gain is counted. One that runs out of steps may have up to 50 meV left. The size correction (after Kumagai and Oba) uses a static permittivity of 13.6. Of the structures in PBEsol, 24 began from random places, at a charge of +1. An earlier best structure at each such charge was also relaxed further in PBEsol, towards a tolerance of 0.2 meV. Where PBEsol left other forms near the best there, the lowest few were relaxed in r²SCAN+rVV10 too. Last, two in PBEsol began from the best structure of a nearby charge. That stage found no clearly lower state that is counted.", "At a charge of +1, it has 4 As at 2.81 Å and 6 In at 3.12 Å.", "Only its likeliest places and some random ones were calculated, so a lower one may have been missed.", "A guest that takes a host atom's site, and leaves that atom between the others, can count as this defect too, but the search often misses such forms. The values aren't compared with those of the two as separate defects, which may cost less.", "Only the nearest neighbours are listed, so longer bonds may be left out.", "Every value leaves out spin–orbit coupling, which in r²SCAN+rVV10 narrows the host's gap by 0.10 eV (14%).", "The host was relaxed with its symmetry kept. On a coarser k-mesh that both codes took, VASP's gap with the supercell's PAW files differs from our DFT code's in HSE06 by −0.013 eV (−1.3%), and in DD-RSH-CAM by −0.074 eV (−6.4%). The conduction-band bottom is set by our DFT code's gap, so depths below it from VASP's cells would change by as much against VASP's own.", "DD-RSH-CAM's share of exact exchange comes from the electronic permittivity in r²SCAN, and wasn't made self-consistent. Fitted to the screening in the random-phase approximation on r²SCAN's bands, its inverse range is 1.17 Å⁻¹.", "The search can still miss a lower structure. In 91 settled defects of a random sample, twelve further random starting structures at each charge that they held lowered the least energy at some Fermi level by over 0.1 eV in 11, in r²SCAN's first supercell. The median of those falls was 0.4 eV (17% of the gap), and the largest 1.9 eV. Counting unstable charges too, 27 of 424 states fell by over 0.1 eV. This record's search had one more round than was tested there, and how often that still misses a structure wasn't measured.", "To scale any error here, 0.1 eV is 9.6% of this crystal's gap in HSE06. The tests and other runs of ours that the methods' notes cite mostly used earlier builds of the programs."], "on r²SCAN+rVV10": ["Aligned by the mean electrostatic potential, HSE06's valence-band top lies 0.17 eV below r²SCAN+rVV10's, and its conduction-band bottom 0.13 eV above r²SCAN+rVV10's, whose gap is 0.74 eV with the supercell's settings. Unless it is said below, a deep level stays put while those edges move, so its depth changes by that edge's shift.", "With r²SCAN+rVV10, VASP also relaxed the states that are stable or nearly so in a larger supercell, of 96 atoms whose images lie 14.6 Å apart, and corrected them likewise. That changed their energies by −0.04 eV at +1. In that cell they and the perfect crystal were last relaxed with four k-points in place of one, which by itself changed their energies by up to 0.01 eV. The results include those changes, while the structures are the first cell's. Any other charge takes the change of the nearest one that was repeated. Counting from the valence-band top, the first cell alone gave (+1/0) shallow, under 0.01 eV from the conduction-band bottom by a hydrogen-like model.", "The level (+1/0) is shallow: no deeper state of its electron was found by a search that began in PBEsol, and a hydrogen-like model with a calculated band mass of 0.076 free-electron masses binds it by under 0.01 eV.", "These energies put the crystal 8 meV per atom above its competing phases of other formulas, which is within the functional's error, so it is taken as level with them, which narrows the chemical potentials' range or fixes them. From its element at 0 K, whatever else that would form, it costs 0.99 eV less.", "With the Fermi level at the valence-band top, the formation energy is 5.66 eV at a charge of −1. By these runs that charge is never stable, and in a larger cell the defect may not keep it.", "The chemical potentials rest on energies at 0 K in r²SCAN+rVV10, by our DFT code, of the elements, the host and any competing phases, each relaxed within its symmetry and searched for lower magnetic states in small cells. Those phases were picked from lists of known and predicted crystals by earlier calculations and learned potentials' estimates, so one may have been missed. Unmeasured cells that seem to be only the host with a little of the guest weren't counted.", "The potentials depend on a compound of which our lists have no measured structure. If it isn't really so stable, the defect would usually cost less."], "on HSE06": ["Our DFT code then relaxed the perfect cell and four of the defect's structures in HSE06, on the same lattice but without dispersion forces. The perfect cell's atoms hardly moved. The valence-band top and the gap of 1.04 eV are HSE06's by our DFT code for the crystal's own cell, whose atoms were relaxed likewise, but on a k-mesh and with its symmetry kept. That hardly changed the gap.", "At each structure's end our DFT code searched for a lower electronic state, with the net spin free. The atoms were held in that search, so it can miss a state that is lower only once they have moved. For the states that count it found none more than 0.03 eV lower.", "With r²SCAN+rVV10, VASP also relaxed the states that are stable or nearly so in a larger supercell, of 96 atoms whose images lie 14.6 Å apart, and corrected them likewise. That changed their energies by −0.04 eV at +1. In that cell they and the perfect crystal were last relaxed with four k-points in place of one, which by itself changed their energies by up to 0.01 eV. HSE06 wasn't run in that cell, and its energies at those charges are given the same changes. Any other charge takes the change of the nearest one that was repeated.", "As the Fermi level rises through the gap, the defect's charge goes from +1 to 0. (+1/0) is shallow: no deeper state of its electron was found, and a hydrogen-like model with a calculated band mass of 0.076 free-electron masses binds it by under 0.01 eV. No negative state was found to be stable in the gap.", "Counting from the valence-band top, the study from r²SCAN+rVV10's energies, in the same gap, has (+1/0) shallow, under 0.01 eV from the conduction-band bottom by a hydrogen-like model.", "The defect's own relaxation in HSE06 gained 0.00 eV at +1, 0.01 eV at 0 and 0.17 eV at −1.", "A shallow level's depth isn't the hybrid's own, since the model takes the mass and permittivity that the study in r²SCAN used."], "on DD-RSH-CAM": ["Our DFT code then relaxed the perfect cell and four of the defect's structures in DD-RSH-CAM, on the same lattice but without dispersion forces. The perfect cell's atoms hardly moved. The valence-band top and the gap of 1.15 eV are DD-RSH-CAM's by our DFT code for the crystal's own cell, whose atoms were relaxed likewise, but on a k-mesh and with its symmetry kept. That hardly changed the gap. DD-RSH-CAM's share of exact exchange falls from 100% at short range to 9% at long range, which is the inverse of the crystal's electronic permittivity, and is half way between at 0.4 Å.", "At each structure's end our DFT code searched for a lower electronic state, with the net spin free. The atoms were held in that search, so it can miss a state that is lower only once they have moved. For the states that count it found none more than 0.03 eV lower.", "With r²SCAN+rVV10, VASP also relaxed the states that are stable or nearly so in a larger supercell, of 96 atoms whose images lie 14.6 Å apart, and corrected them likewise. That changed their energies by −0.04 eV at +1. In that cell they and the perfect crystal were last relaxed with four k-points in place of one, which by itself changed their energies by up to 0.01 eV. DD-RSH-CAM wasn't run in that cell, and its energies at those charges are given the same changes. Any other charge takes the change of the nearest one that was repeated.", "As the Fermi level rises through the gap, the defect's charge goes from +1 to 0. (+1/0) is shallow: no deeper state of its electron was found, and a hydrogen-like model with a calculated band mass of 0.076 free-electron masses binds it by under 0.01 eV. No negative state was found to be stable in the gap.", "Counting from the valence-band top, the study from r²SCAN+rVV10's energies, in HSE06's gap of 1.0 eV, has (+1/0) shallow, under 0.01 eV from the conduction-band bottom by a hydrogen-like model.", "The defect's own relaxation in DD-RSH-CAM gained 0.00 eV at +1, 0.01 eV at 0 and 0.62 eV at −1.", "A shallow level's depth isn't the hybrid's own, since the model takes the mass and permittivity that the study in r²SCAN used."]}, "run_times": ["HSE06 single point, with a search for lower states, in our DFT code (48 atoms): 138 s on 8 vCPUs (AMD EPYC).", "HSE06 relaxation, with a search for lower states, in our DFT code, 6 runs (48 to 49 atoms): 60 to 635 s each on 8 vCPUs (AMD EPYC, Intel Xeon).", "HSE06 band edges of the host in our DFT code (8 atoms): 7 s on 16 vCPUs (AMD EPYC).", "HSE06 relaxation of the host's own cell in our DFT code (8 atoms): 22 s on 8 vCPUs (Intel Xeon).", "HSE06 band edges of the host in our DFT code (8 atoms): 18 s on 8 vCPUs (AMD EPYC).", "DD-RSH-CAM single point, with a search for lower states, in our DFT code (48 atoms): 179 s on 8 vCPUs (AMD EPYC).", "DD-RSH-CAM relaxation, with a search for lower states, in our DFT code, 6 runs (48 to 49 atoms): 82 to 1,681 s each on 8 vCPUs (AMD EPYC, Intel Xeon).", "DD-RSH-CAM band edges of the host in our DFT code (8 atoms): 8 s on 16 vCPUs (AMD EPYC).", "DD-RSH-CAM relaxation of the host's own cell in our DFT code (8 atoms): 57 s on 8 vCPUs (Intel Xeon).", "DD-RSH-CAM band edges of the host in our DFT code (8 atoms): 63 s on 8 vCPUs (Intel Xeon).", "HSE06 single point of a reference in our DFT code (1 atoms): 9 s on 8 vCPUs (AMD EPYC).", "r²SCAN+rVV10 single point, with a search for lower states, in our DFT code, 2 runs (48 to 49 atoms): 31 to 119 s each on 8 vCPUs (AMD EPYC, Intel Xeon).", "r²SCAN+rVV10 single point of a reference in our DFT code (1 atoms): 4 s on 8 vCPUs (AMD EPYC)."]}